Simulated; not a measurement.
{"formula": "SrHg3", "space_group": "P6_3/mmc", "property": "surface energy and work function", "of": {"face": "(1 0 -1 0)", "termination": "Sr, with Hg at 0.14 Å beneath it as cut"}, "method": {"name": "r²SCAN on a slab", "program": "dft", "known_error": "In our r²SCAN tests, work functions were 0.2 eV too low on average and up to 0.7 (37 faces of 16 crystals), and five elements' mean surface energies within 21% of measurement; compounds' are untested."}, "notes": ["The surface stress is rough: in our test on one face of a metal, it went from 0.8 to 1.9 N/m with the mesh and the thickness.", "The cut breaks 22.3 Sr–Hg (3.36 to 3.51 Å) bonds per nm², for the two new faces together.", "The slab is bare and stoichiometric. A learned potential (PET-OMat) chose its cut and starting positions, from which r²SCAN relaxed it. A reconstruction may have been missed, and no other thickness was tried.", "The values leave out spin–orbit coupling."], "values": {"surface_energy_J_per_m2": 0.5, "work_function_eV": 2.85, "tensile_surface_stress_averaged_over_directions_N_per_m": -0.1, "outer_atoms_move_out_from_slab_middle_A": {"Sr": -0.29}}, "structure": {"cell": {"a": 7.013, "c": 5.124}, "sites": [["Sr", "2c", "1/3", "2/3", 0.25], ["Hg", "6h", 0.8453, 0.6906, 0.25]], "relaxed_in": "r²SCAN", "starting_structure": "a calculated one from the Materials Project", "slab": {"atoms": 24, "thickness_A": 18.2, "surface_cell": {"a": 5.12, "b": 7.01, "gamma": 90.0}}}, "ground_state": {"method": "r²SCAN", "program": "dft", "energy_above_hull_meV_per_atom": 0, "magnetic_order": "none"}, "notes_on_the_results": {"notes": ["Another cut of this face gives 0.49 J/m²."]}, "run_times": {"this_property": ["The learned potential PET-OMat, first guess at the structure, which DFT may not use (8 atoms): 8 s on 4 vCPUs (AMD EPYC).", "The learned potential PET-OMat, screening and relaxations of candidate slabs, 3 runs (at most 112 atoms): from 19 s (1 face) to 2.3 min (12 faces) on 16 vCPUs (Intel Xeon), summing to 3.0 min.", "r²SCAN relaxation in a fixed cell, 5 runs (24 atoms, cell with vacuum): from 19 s (36 k-points, 4 steps) to 59 s (36 k-points, 6 steps) on 16 vCPUs (AMD EPYC), summing to 3.6 min.", "r²SCAN single point, 5 runs (24 atoms, cell with vacuum): from 15 s to 40 s (both of those: 64 k-points) on 16 vCPUs (AMD EPYC), summing to 2.7 min.", "r²SCAN single point, 3 runs (8 atoms): from 18 s (832 k-points) to 65 s (1,088 k-points) on 4 vCPUs (AMD EPYC), summing to 2.4 min.", "Together these used 2.7 vCPU-hours.", "These runs were for 5 cuts of its faces together."]}}